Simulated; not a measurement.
{"property": "adsorption energy beyond DFT", "adsorbate": "MoOCl4", "adsorbate_name": "tetrachlorooxomolybdenum", "adsorbate_formula": "Cl4MoO", "surface": "bare anatase TiO₂(101)", "series": ["Adsorption of compounds of Mo on bare anatase TiO₂(101), changing the ligands", "Adsorption of MoOCl4 on bare oxides, changing the oxide"], "definition": "The energy of the slab with one adsorbate, less those of the relaxed clean slab and the free adsorbate, so that a negative one means binding. It has no zero-point, thermal or spin–orbit term.", "slab": "The slab was cut from the bulk crystal, with 4 corrugated layers, of which the lowest is held. Its back is bare and relaxed. Its cell has 96 O and 48 Ti, and one adsorbate on one side, which is 0.86 per nm².", "structures": "A value beyond DFT is from single points on r²SCAN+rVV10's lattice and structures, and not at its own minimum. The structure with the adsorbate is the lowest found in which it stays whole, from poses that learned potentials proposed. Its Mo is bonded to 1 O of the surface; 2 of its Cl are each bonded to 1 Ti of the surface.", "methods": {"RPA": "Exact exchange and the RPA's correlation on PBEsol's orbitals, with PAW, cutoffs of 570 eV for the orbitals and 200 eV for the response, and the DFT code's own corrections for that cutoff and for the mesh. It takes the whole slab, without spin, in a cell 28 Å high, with the Γ point, and the free adsorbate in a box. rSE adds renormalised single excitations.", "the functionals": "Plane-wave PAW DFT, with a dipole correction and Gaussian smearing of 0.01 eV, extrapolated to none. r²SCAN+rVV10 relaxed the slabs at a cutoff of 570 eV with the Γ point. rev-vdW-DF2, RPBE-D3, HSE06-D3 and ωB97M-V are self-consistent single points on those structures, at 510 eV (570 for ωB97M-V). D3 is the dftd3 library's, with zero damping for RPBE and Becke–Johnson damping for HSE06. The free adsorbate is in a box, at Γ. The DFT code's cutoffs are the middle of a smooth edge, and its single points have its search for lower electronic states. The slab's runs have no spin, and that with the adsorbate was tested for a magnetic state."}, "known_errors": {"beyond DFT": "This sort of face and adsorbate is unchecked against measurements. Against 13 measured energies of small molecules on bare TiO₂, RPA+rSE erred by 0.23 eV (29%) on average, nearly all by binding too strongly, which missed our marks; RPA erred by 0.06 eV (8%) on average, which met our marks; r²SCAN+rVV10 erred by 0.14 eV (18%) in the same cases. rSE can overshoot in bonds to a metal with an empty d shell. In 76 adsorptions on covalent faces, mostly weak ones (with a median of 0.4 eV), correcting a cluster to CCSD(T) moved RPA+rSE by 0.03 eV (6%) on average, and the RPA alone lay 0.09 eV (17%) from the result. In tests of convergence alone, a finer mesh or a higher response cutoff moved the RPA by 0.01 eV (1%) on average.", "the functionals": "Against 25 measured energies of small molecules on bare MgO, TiO₂ and ZnO, r²SCAN+rVV10 passed our check. It missed them by 0.12 eV on average (20% of their mean), always binding too strongly, and changes between like cases by 0.08 eV (23%). The other methods' errors in the energies were 9% in rev-vdW-DF2, 17% in RPBE-D3, 24% in HSE06-D3 and 19% in ωB97M-V. None of those adsorbates had Cl or Mo, so this case counts as unchecked. In 76 adsorptions of molecules on silicon and, less often, its oxide and nitride, mostly weak ones, the mean differences from our values corrected to CCSD(T) were 8% (0.05 eV) for r²SCAN+rVV10, 10% for rev-vdW-DF2, 12% for ωB97M-V, 15% for RPBE-D3 and 17% for HSE06-D3. In 70 random cases, two searches that were at least as thorough as this one differed by over 0.05 eV in five (by up to 1.2 eV, or about 50%), and in a sixth only one of them found a minimum with the molecule whole. So a lower structure is missed in a few per cent or more. In 25 cases, 1.3 to 2 times the area moved the energy by 0.02 eV on average (1%), and 0.19 at most. In 27 cases on nine crystalline faces, a slab half as thick again moved it by 0.01 eV on average (1%) and 0.08 at most, but on rutile TiO₂(110) the thickness moved it by up to 0.3 eV (12%)."}, "notes": ["In r²SCAN+rVV10 the search also met a lower product of a reaction, so the whole adsorbate is at best metastable."], "doubts": ["Some of these results are doubtful; see the notes after them."], "adsorption_energy_eV": {"RPA+rSE": -2.12, "RPA": -1.41, "r²SCAN+rVV10": -1.63, "rev-vdW-DF2": -1.28, "RPBE-D3": -1.45, "HSE06-D3": -1.86, "ωB97M-V": -1.68}, "agreement": "All the methods agree on the sign.", "parts_of_RPA+rSE_eV": {"without_correlation": 0.18, "RPA_correlation": -1.59, "single_excitations": -0.71}, "structure": {"about": "In Å, from the slab's nearest atom, with z along the outward normal.", "cell_ang": [[11.325, 0.0, 0.0], [0.0, 10.247, 0.0], [0.0, 0.0, 34.0]], "adsorbate": ["Mo -0.18 0.22 1.88", "O -1.38 -0.89 2.16", "Cl -1.65 2.11 1.47", "Cl 1.76 2.27 1.44", "Cl -0.02 1.12 3.97", "Cl 1.64 -1.10 2.26"], "nearest_atoms_of_the_slab": ["O 0.00 0.00 0.00", "Ti 1.97 3.35 -0.68", "Ti -1.85 3.37 -0.85", "O 0.06 2.94 -0.95", "O 3.86 2.89 -0.77", "O -1.83 1.44 -1.58", "O -3.73 2.88 -0.75", "O 1.95 1.43 -1.57", "O 1.94 5.05 -0.02", "O -1.81 -2.21 -0.72", "O 1.93 -2.19 -0.75", "O -1.81 5.01 -0.05", "O -3.71 -0.11 -0.10", "O 3.85 -0.11 -0.11", "Ti 0.06 -1.80 -1.02", "Ti 0.08 1.19 -1.72", "Ti -3.71 1.04 -1.53", "Ti 3.84 1.06 -1.54"]}, "notes_on_the_results": {"doubts": ["It counts as whole, but has 1 Mo–Cl bond stretched by over 18%, and so has gone part of the way to a reaction."]}, "run_times": ["the RPA on PBEsol's orbitals, in the DFT code (150 atoms): 85 s on one H100.", "the RPA on PBEsol's orbitals, in the DFT code (144 atoms): 79 s on one H200.", "the RPA on PBEsol's orbitals, for the free adsorbate, in the DFT code (6 atoms): 27 s on one H200."]}